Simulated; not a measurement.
{"formula": "Zn2SeS", "space_group": "P-4m2", "property": "point defect", "of": {"defect": "F on S's site"}, "method": {"name": "HSE06 supercell at one k-point, with the atoms held where r²SCAN left them after a search in PBEsol, and corrected for its size", "program": "VASP 6.6.1, with our DFT code for the band gap and the permittivities, and pydefect 0.10.1 for the correction", "known_error": "Twenty donors' levels were 0.13 eV from measured ones on average, but the eight deeper than 0.1 eV were 0.3 off and the worst 1.2."}, "notes": ["Charges from +1 to −1 were calculated, in a supercell of 48 atoms whose images lie 10.3 Å apart. There, at one mean-value k-point, away from Γ, VASP relaxed eleven defect structures with PBEsol, and then, with r²SCAN, the best at each charge that the defect held. A relaxation stops, often at its first step in the second functional, once it is predicted to gain under 4 meV more in the first or 8 meV in the second, and that gain is counted. One that runs out of steps may have up to 50 meV left. The size correction (after Kumagai and Oba) uses a static permittivity of 9.0.", "Only the nearest neighbours are listed, so longer bonds may be left out.", "The remaining notes are on the crystal's structure and ground state.", "The gap in r²SCAN is typically 20 to 30% too narrow, by our tests."], "caution": "Some of these results are doubtful; see the notes after them.", "structure": {"cell": {"a": 3.909, "c": 5.527}, "sites": [["Zn", "2g", 0, 0.5, 0.2629], ["Se", "1a", 0, 0, 0], ["S", "1c", 0.5, 0.5, 0.5]], "relaxed_in": "r²SCAN", "starting_structure": "a calculated one from the Materials Project"}, "values": {"host_band_gap_eV": 2.76, "stable_charges": [1, -1], "transition_levels": [{"charges": "+1/-1", "above_valence_band_eV": 2.22, "below_conduction_band_eV": 0.54}]}, "ground_state": {"method": "r²SCAN", "program": "our DFT code", "energy_above_hull_meV_per_atom": 10, "magnetic_order": "none"}, "notes_on_the_results": {"notes": ["VASP then ran HSE06 on three of the defect's structures and on the perfect cell, with the atoms held. Those are the states that were stable in r²SCAN or might become so, and the hybrid hasn't tested any other charge. The valence-band top is the perfect cell's highest level, moved by r²SCAN's step from its k-point to the true top, and the gap of 2.8 eV is HSE06's by our DFT code.", "As the Fermi level rises through the gap, the defect's charge goes from +1 to −1. (+1/−1) lies 2.22 eV above the valence-band top and 0.54 eV below the conduction-band bottom. It takes more than one electron at once (negative U), and there the charge 0 lies 0.39 eV higher.", "Counting from the valence-band top, the study from r²SCAN's energies, in the same gap, has (+1/−1) at 2.09 eV.", "At a charge of +1, it has 3 Zn at 2.13 to 2.35 Å, where S had 4 Zn at 2.35 Å (of which 1 Zn is now 3.50 Å away), and lies 0.5 Å off the site. At a charge of −1, it has 2 Zn at 1.99 Å, where S had 4 Zn at 2.35 Å (of which 2 Zn are now 2.73 to 3.00 Å away), and lies 1.1 Å off the site, and one Zn atom has moved 0.9 Å towards the defect's site.", "Not every starting structure settled in the search for a distortion that traps an electron at a charge of +1, so a lower state at a charge of 0 may have been missed.", "HSE06 often makes so wide a gap too narrow, by a few tenths of an eV or, in the widest, by over 2 eV, so levels may lie further from one edge or both than is given, and one just inside the true gap may be missed."]}, "run_times": {"this_property": ["Our DFT code, r²SCAN single point (4 atoms, 96 k-points): 10 s on 4 vCPUs (AMD EPYC 7R43).", "Our DFT code, HSE06 single point (4 atoms, 108 k-points): 9 s on 16 vCPUs (Intel Xeon).", "Our DFT code, r²SCAN single point with band energies (4 atoms, 216 k-points, bands at 4 k-points): 4 s on 4 vCPUs (AMD EPYC 9R45).", "Our DFT code, r²SCAN DFPT Γ-point phonons, permittivity and Born charges with their ground state (4 atoms, 245 k-points, further k-points of its own for the field's response): 20 s on 4 vCPUs (AMD EPYC 9R45).", "pydefect, finite-size charge corrections, 18 runs: 2 to 5 s each on 4 vCPUs, summing to 44 s.", "Its runs, timed or not, include those on the perfect crystal, and the semilocal search for the defect's structures."]}}